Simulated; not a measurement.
{"formula": "BaPtAuAs2", "space_group": "P4/nmm", "property": "Bader charges", "method": {"name": "r²SCAN, with Bader's analysis of the density", "program": "our DFT code", "known_error": "In our tests on over 100 crystals, our DFT code's and VASP's mean charges of an element differed by 0.01 e in the median, and by about 0.3 e at most, in perchlorates, where our DFT code's match a calculation with all the electrons."}, "notes": ["Sites are numbered by element in the order of the structure's list, and are given only where an element's atoms differ by 0.05 e or more.", "A Bader charge is not an oxidation state: in a salt it's usually smaller, and in an alloy it also counts how the atoms share the space.", "Our own script averages the atoms' charges, and gives any maximum of the density on a bond between two like atoms of a non-metal or metalloid to those atoms.", "Electrons between the atoms, as in an electride, count as an atom's unless the density has a maximum there.", "The values leave out spin–orbit coupling."], "structure": {"origin_choice": 2, "cell": {"a": 4.621, "c": 10.273}, "sites": [["Ba", "2c", 0.25, 0.25, 0.2539], ["Pt", "2c", 0.25, 0.25, 0.6084], ["Au", "2a", 0.75, 0.25, 0], ["As", "2b", 0.75, 0.25, 0.5], ["As", "2c", 0.25, 0.25, 0.8556]], "relaxed_in": "r²SCAN", "starting_structure": "a calculated one from the Open Quantum Materials Database"}, "values": {"mean_charges_e": {"Ba": 1.34, "Pt": -0.68, "Au": -0.35, "As": -0.15}, "charges_of_unlike_sites_e": {"As1": -0.02, "As2": -0.28}, "mean_basin_volumes_Å3": {"Ba": 24.1, "Pt": 22.6, "Au": 23.0, "As": 20.0}}, "ground_state": {"method": "r²SCAN", "program": "our DFT code", "energy_above_hull_meV_per_atom": 77, "magnetic_order": "none"}, "run_times": {"this_property": ["Our DFT code, r²SCAN single point with Bader charges (10 atoms, 384 k-points): 29 s on 4 vCPUs (AMD EPYC)."]}}